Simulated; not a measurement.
{"film": "amorphous In–Ga oxide (In:Ga = 1:5)", "defect": "one added H", "method": "Plane-wave PAW DFT in VASP 6.6.1, with the potentials In_d, Ga_d_GW, Zn, O and H, at 450 eV, in a periodic amorphous cell of about 72 metal atoms, made self-consistent at the one k-point (¼, ¼, ¼). Each run begins with a rough one in PBEsol, which in a charged cell gives a BRMIX warning, as it starts from neutral atoms. Every run is a single point at a structure that r²SCAN relaxed in our DFT code, in a cell that a learned potential had quenched. A defect's structure is a minimum from a search about one site. It needn't be the lowest there, nor its charge the stable one. The cell has one defect for about 100 O, and a uniform background cancels any charge. Its O are matched to the perfect film's by the least movement, which also names any vacant site, and a distance from the defect is from the nearest of that site and its H. The O K edge is the absorption of X-rays by one O's 1s electron, in the dipole approximation, as the mean of three polarisations. The cell is made self-consistent, without spin, with a whole 1s electron or half of one taken from that O and from the cell, in the meta-GGA r²SCAN or LAK. With that density held, the empty levels are found at four special k-points. A line's energy is its level, plus the cost in total energy of the whole hole in the same functional, plus one constant for each method, which puts crystalline ZnO's highest peak at 537.6 eV, the median of seven published spectra, which span 1.1 eV. Lines are Gaussians, 1 eV wide at half height, and there are no vibrations or excitations of a second electron. Everything is for 528 to 548 eV. The edge is where the cross-section first reaches 0.25 Mb, the mean energy is weighted by it, and a peak is a maximum that stands out by 3% of the highest. An initial-state shift is the depth of r²SCAN's 1s level with no hole, less the mean in the perfect cell. For that, the levels of the half of the atoms that lie furthest from the defect are aligned with the perfect cell's. The O is the hydroxyl's, or at a vacancy the one within 4 Å whose level the vacancy changes most, up or down. It's compared with the O at the same site of the perfect film. A film's spectrum would be the mean over all its O. The initial-state shifts aren't corrected for the charged defect's periodic images or background. In, Ga and Zn count as bonded to O within 2.65, 2.35 and 2.5 Å, and to H within 2.45, 2.2 and 2.25, and H to O within 1.3.", "film's_making": "The film is modelled by 8 cubic, periodic and stoichiometric cells of 180 atoms, with no surface and no hydrogen of their own. A learned potential cooled each from a melt, at 10 K/ps from 1,900 to 700 K, at no pressure. r²SCAN relaxed the cells to zero pressure, though a cube keeps a shear stress of about 1 GPa, and aged them: it put a vacancy (neutral, and +2) or a proton at each O, or a hydride beside each metal atom, relaxed, undid that and relaxed again, and kept any form that was over 0.04 eV lower with no O–O or metal–metal bond. A wider search can still find lower ones. A sputtered or ALD film isn't made so, and its structure may differ.", "known_errors": "At three sites in r²SCAN with a whole hole, a 3×3×3 mesh in place of the four k-points changed the cross-section by 1% on average, and moved the edge and peaks by at most 0.1 eV, though a faint peak can come or go. No larger cell was tried, and no second code has repeated a spectrum.", "lab_check": "Six measured peaks of crystalline β-Ga₂O₃, In₂O₃ and Mg(OH)₂ were compared with our nearest ones. On the scale that we had fixed beforehand, from the highest peaks of ZnO and MgO, r²SCAN's with a whole hole were 1.0 eV off on average, or 30% of the peaks' spacing, which misses our bar of 15%. That matched different peaks of MgO, so after seeing the spectra we set the scale here on ZnO alone. On it the miss is 0.5 eV (15%) with a whole hole in either functional, which is no fresh test. Half a hole does as well on the oxides, but gives no separate first peak in the hydroxide. The heights weren't checked, and we found no measured spectrum of a film like these or of a defect.", "series": "O K edges: added H atoms in amorphous In–Ga oxide (In:Ga = 1:5)", "cell": {"name": "cell 5, site 128", "atoms_with_no_defect": "In12 Ga60 O108", "side_Å": 12.96, "film's_density_g/cm³": 5.5}, "charge": "+1", "hydrogen_is": "a hydroxyl", "atoms_within_4_Å_of_the_defect_or_described_below,_by_their_numbers_in_this_cell,_xyz_in_Å": "H 180: 0.00 0.00 0.00; O 152: -0.77 0.33 -0.50; O 175: 1.36 0.79 1.36; O 74: 2.10 -0.87 -0.56; Ga 27: -0.34 2.31 -0.54; Ga 37: -2.44 0.41 0.50; O 172: 1.11 2.03 -1.61; Ga 34: 2.82 0.86 0.06; In 3: 1.33 -0.91 2.50; O 176: -0.54 -1.74 2.36; O 179: -1.86 2.24 0.76; Ga 26: 1.58 -1.45 -2.18; O 91: -2.80 -1.44 0.32; O 128: -0.12 -2.07 -2.44; In 2: -1.80 -2.37 -1.23; O 126: 0.30 3.47 0.81; O 122: -0.69 -3.63 0.06; O 120: -2.43 -1.05 -2.75; Ga 66: -0.82 -0.84 -3.69; O 168: -3.66 0.95 -0.92; O 88: 1.33 -0.31 -3.65; O 169: -1.62 3.18 -1.71; Ga 21: -1.06 3.12 2.23; Ga 19: 0.73 1.88 -3.45", "about_this_form": ["The film doesn't go back once this defect is undone, so its changes include a lasting rearrangement."], "O": "atom 152", "is": "a hydroxyl's O", "neighbours_(and_how_many_O_each_metal_has)": "Ga at 1.94 Å (5 O), Ga at 2.02 Å (5 O); H at 0.974 Å", "from_the_defect_Å": 0.97, "in_the_perfect_film": "Ga at 1.88 Å (5 O), Ga at 2.01 Å (5 O), In at 2.23 Å (5 O), In at 2.65 Å (6 O)", "moved_from_there_Å": 0.59, "initial-state_shift_in_r²SCAN_eV": 0.64, "of_which_the_change_from_the_perfect_film_eV": 0.93, "absorption_in_the_perfect_film": {"cross-section_in_Mb_at_every_0.5_eV_from_528_eV": {"r²SCAN, whole hole": "0.00 0.00 0.00 0.00 0.00 0.01 0.04 0.11 0.26 0.49 0.73 0.96 1.15 1.09 0.81 0.69 0.71 0.71 0.59 0.51 0.59 0.73 0.79 0.72 0.64 0.63 0.71 0.69 0.52 0.38 0.32 0.31 0.32 0.33 0.33 0.33 0.33 0.35 0.34 0.34 0.35", "r²SCAN, half a hole": "0.00 0.00 0.00 0.00 0.01 0.03 0.07 0.17 0.31 0.45 0.58 0.74 1.03 1.22 1.03 0.87 0.87 0.80 0.66 0.61 0.71 0.91 0.98 0.82 0.71 0.78 0.92 0.88 0.69 0.51 0.44 0.42 0.41 0.40 0.40 0.38 0.40 0.41 0.40 0.40 0.39", "LAK, whole hole": "0.00 0.00 0.00 0.00 0.00 0.01 0.04 0.11 0.27 0.51 0.76 0.97 1.10 0.98 0.79 0.72 0.71 0.68 0.55 0.48 0.56 0.70 0.76 0.68 0.61 0.60 0.66 0.68 0.52 0.38 0.32 0.32 0.33 0.33 0.32 0.31 0.31 0.34 0.34 0.34 0.35"}, "peaks_in_eV_(and_Mb)": {"r²SCAN, whole hole": "534.1 (1.17), 538.9 (0.79), 541.2 (0.73)", "r²SCAN, half a hole": "534.4 (1.22), 538.8 (0.99), 541.1 (0.93)", "LAK, whole hole": "534.0 (1.10), 538.9 (0.76), 541.3 (0.70)"}, "edge_eV": {"r²SCAN, whole hole": 531.98, "r²SCAN, half a hole": 531.81, "LAK, whole hole": 531.95}, "mean_energy_eV": {"r²SCAN, whole hole": 538.55, "r²SCAN, half a hole": 538.85, "LAK, whole hole": 538.54}}, "absorption_with_the_defect": {"cross-section_in_Mb_at_every_0.5_eV_from_528_eV": {"r²SCAN, whole hole": "0.00 0.00 0.00 0.00 0.00 0.00 0.00 0.00 0.00 0.02 0.07 0.14 0.28 0.50 0.83 1.21 1.35 1.22 1.08 1.02 1.03 1.12 1.17 1.00 0.70 0.48 0.38 0.36 0.39 0.49 0.66 0.69 0.56 0.42 0.34 0.34 0.38 0.43 0.45 0.43 0.41", "r²SCAN, half a hole": "0.00 0.00 0.00 0.00 0.00 0.00 0.00 0.00 0.01 0.03 0.06 0.12 0.20 0.34 0.56 0.83 0.99 0.94 0.87 0.90 0.91 0.92 1.22 1.63 1.44 0.88 0.60 0.52 0.53 0.68 0.85 0.85 0.70 0.55 0.46 0.44 0.46 0.51 0.51 0.49 0.51", "LAK, whole hole": "0.00 0.00 0.00 0.00 0.00 0.00 0.00 0.00 0.00 0.02 0.07 0.15 0.28 0.49 0.80 1.21 1.38 1.19 1.03 1.01 1.03 1.12 1.15 0.94 0.67 0.48 0.37 0.34 0.37 0.45 0.59 0.68 0.58 0.44 0.35 0.34 0.38 0.42 0.43 0.42 0.40"}, "peaks_in_eV_(and_Mb)": {"r²SCAN, whole hole": "535.9 (1.35), 538.9 (1.18), 543.3 (0.70), 546.9 (0.45)", "r²SCAN, half a hole": "536.0 (0.99), 539.6 (1.66), 543.2 (0.87)", "LAK, whole hole": "535.9 (1.38), 538.8 (1.17), 543.5 (0.68)"}, "edge_eV": {"r²SCAN, whole hole": 533.9, "r²SCAN, half a hole": 534.22, "LAK, whole hole": 533.91}, "mean_energy_eV": {"r²SCAN, whole hole": 539.59, "r²SCAN, half a hole": 540.34, "LAK, whole hole": 539.58}}, "change_from_the_perfect_film_eV": {"edge": {"r²SCAN, whole hole": 1.92, "r²SCAN, half a hole": 2.41, "LAK, whole hole": 1.96}, "mean energy": {"r²SCAN, whole hole": 1.04, "r²SCAN, half a hole": 1.49, "LAK, whole hole": 1.04}}, "run_times": ["r²SCAN ground state, with core levels and field gradients, in VASP, 2 runs (180 to 181 atoms): 736 to 738 s each on 16 vCPUs (AMD EPYC).", "r²SCAN single point with a core hole, and its absorption at that density, in VASP, 2 runs (180 to 181 atoms): 2,141 to 2,812 s each on 16 vCPUs (AMD EPYC, Intel Xeon).", "r²SCAN single point with half a core hole, and its absorption at that density, in VASP, 2 runs (180 to 181 atoms): 1,636 to 2,476 s each on 16 vCPUs (Intel Xeon).", "LAK single point with a core hole, and its absorption at that density, in VASP, 2 runs (180 to 181 atoms): 2,636 to 3,189 s each on 16 vCPUs (AMD EPYC, Intel Xeon).", "LAK ground state, with core levels and field gradients, in VASP, 2 runs (180 to 181 atoms): 806 to 833 s each on 16 vCPUs (AMD EPYC, Intel Xeon)."]}